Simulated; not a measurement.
{"formula": "RhF3", "space_group": "R-3c", "property": "electronic permittivity and Born charges", "method": {"name": "HSE06 perturbation theory, with the ions held, on the structure from r²SCAN", "program": "dft", "known_error": "In our tests of HSE06 on 19 crystals without moments, the electronic permittivity was typically 2% from the measured one, and at worst 35% too low."}, "notes": ["The indices and the reflectance, at normal incidence, hold well below the gap and above the vibrations, and the polarisability is by Clausius and Mossotti's relation. A single permittivity is a mean over directions, and the single index and the reflectance follow from the mean electronic permittivity. The principal indices are listed lowest first, and the birefringence is their spread.", "Tensors have x along a and y in the plane of a and b, and a Born tensor is that of the atom at its site's listed position, with a row for each direction of the field.", "The structure's stability wasn't tested in HSE06.", "The remaining notes are on the crystal's structure and ground state.", "In our tests on compounds of Rh, Ir, Pd, Pt or Au with oxygen or a halogen, the gap in r²SCAN was typically 30 to 50% narrower than HSE06's, which may itself be too wide."], "caution": "Some of these results are doubtful; see the notes after them.", "structure": {"cell": {"a": 4.884, "c": 13.603}, "sites": [["Rh", "6b", 0, 0, 0], ["F", "18e", 0.3344, 0, 0.25]], "relaxed_in": "r²SCAN", "starting_structure": "a measured one from the Crystallography Open Database"}, "values": {"electronic_permittivity": 3.71, "refractive_index": 1.93, "principal_refractive_indices": [1.901, 1.901, 1.973], "birefringence": 0.072, "reflectance_below_the_gap": 0.1, "electronic_polarisability_Å3_per_formula_unit": 5.3, "electronic_permittivity_tensor": [[3.61, 0, 0], [0, 3.61, 0], [0, 0, 3.89]], "born_charges_e": [{"site": "Rh", "mean": 3.14, "tensor": [[3.01, -0.68, 0], [0.68, 3.01, 0], [0, 0, 3.42]]}, {"site": "F", "mean": -1.05, "tensor": [[-0.39, 0, 0], [0, -1.61, -1.04], [0, -1.04, -1.14]]}]}, "ground_state": {"method": "r²SCAN", "program": "dft", "energy_above_hull_meV_per_atom": 0, "magnetic_order": "none"}, "notes_on_the_results": {"notes": ["Where the gap without exact exchange is narrow or closed, as it is here, HSE06's electronic permittivity can be far off."]}, "run_times": {"this_property": ["HSE06 single point (8 atoms, 4×4×4 k-mesh): 9 s on 16 vCPUs (AMD EPYC).", "HSE06 DFPT permittivity and Born charges with their ground state (8 atoms, 4×4×4 k-mesh, 4×4×4 k-mesh for the field's response in a reduced basis, 3×3×3 k-mesh for the exact exchange in that response): 4.6 min on 16 vCPUs (AMD EPYC).", "Together these used 76 vCPU-minutes."]}}